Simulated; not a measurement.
{"material": "amorphous Ti₀.₈Al₀.₂O₁.₉ on 4H-SiC", "family": "amorphous insulators on GaN and silicon carbide", "design": {"channel": "4H-SiC", "host": "Ti", "guest": "Al", "share": 0.2, "nitrogen": 0}, "what": "one periodic stack of amorphous Ti₀.₈Al₀.₂O₁.₉ and 4H-SiC(0001), with two interfaces", "formula": "Al6Ti24C120H24O69Si120", "method": "Quenched from the melt with the learned potential PET-MAD, and partly relaxed in r²SCAN with the channel's inner planes held. The barriers use this stack's line-up, HSE06 edges for the channel, and dielectric-dependent PBE0 edges for the vibrating glass. The channel is two mirrored halves, whose backs are capped with hydrogen and face each other across a gap.", "check_against_measurements": {"summary": "Barriers for holes were compared with 18 photoemission values from three groups, mostly of simple oxides on GaN. A change of insulator within one group's values was 0.63 eV off, against 1.03 eV for predicting no change, but among the metal oxides alone it was hardly better than predicting no change. Barriers for electrons failed the same check (1.6 eV off, no better than no change), and oxynitrides, the interface's own dipole and the other properties are unchecked.", "properties": {"barrier for holes": {"bar": "missed, with an error in a change of 0.63 eV, where 0.5 was allowed and predicting no change gives 1.03", "least_change_taken_as_resolved": "0.65 eV"}}, "failed": {"barrier for electrons": "an error in a change of 1.63 eV, against a bar of 0.50 and 1.60 for predicting no change"}}, "known_limit": "Against 12 measured cases on GaN and SiC, ten of this method's conduction edges were within about 0.8 eV, as often high as low. MgO's was about 3 eV too low, and that of an oxide of Al and Ti 1.5 eV too high. So a change in the barrier for electrons between insulators was no better than predicting none.", "caveats": ["By our own rule, a cell is partly crystallised if its cations' strongest Bragg peak is over half a perfect crystal's. Glassy ones have 0.15 to 0.4 of it, and some lie between.", "The hybrid's gaps of these glasses can miss those of real films by about 2 eV either way. Silica's is 9.9 eV against a measured 8.9 (Afanas'ev and Stesmans, 2000), and MgO's barriers on GaN are 2.3 eV for holes and 0.1 for electrons, against a measured 1.2 and 2.8 (Supardan and colleagues, 2019)."], "why_null": "On GaN, this method put the conduction edge about 3 eV too low for MgO, and 1.5 eV too high for an oxide of Al and Ti, so it gives no barrier for electrons for insulators like those.", "quench_ps": 13.8, "partly_crystallised": false, "strongest_bragg_peak_of_the_cations": 0.353, "barriers_ev": {"electrons": null, "holes": 1.267}, "r2scan_gap_at_one_k_point_ev": 1.616, "largest_force_left_ev_angstrom": 0.044, "structure_from_learned_potential": {"lattice_angstrom": [[9.228, 5.328, 0.0], [-9.228, 5.328, 0.0], [0.0, 0.0, 42.816]], "sites_fractional": [["Si", 0.0038, 0.5063, 0.6415], ["Si", 0.1664, 0.835, 0.6398], ["Si", 0.0004, 0.002, 0.6387], ["Si", 0.1724, 0.3354, 0.6414], ["Si", 0.3404, 0.6696, 0.6422], ["Si", 0.3314, 0.1655, 0.6395], ["Si", 0.502, 0.5039, 0.6412], ["Si", 0.6681, 0.8351, 0.6394], ["Si", 0.5005, 0.0044, 0.6388], ["Si", 0.6662, 0.3353, 0.64], ["Si", 0.8342, 0.6688, 0.6394], ["Si", 0.8339, 0.172, 0.6418], ["C", 0.1716, 0.6699, 0.6265], ["C", 0.332, 0.0005, 0.6245], ["C", 0.1671, 0.1676, 0.6249], ["C", 0.3365, 0.5025, 0.6258], ["C", 0.5025, 0.8371, 0.6256], ["C", 0.4989, 0.335, 0.6261], ["C", 0.6677, 0.6678, 0.6249], ["C", 0.8341, 0.0044, 0.6259], ["C", 0.6689, 0.1709, 0.6252], ["C", 0.8345, 0.5015, 0.6259], ["C", 0.9998, 0.8343, 0.6245], ["C", 0.0034, 0.3374, 0.6274], ["Si", 0.1678, 0.667, 0.582], ["Si", 0.3327, 0.9998, 0.5809], ["Si", 0.1668, 0.167, 0.5812], ["Si", 0.3339, 0.5005, 0.5818], ["Si", 0.5, 0.8336, 0.5815], ["Si", 0.4996, 0.3338, 0.5816], ["Si", 0.6665, 0.6665, 0.5811], ["Si", 0.8332, 0.0011, 0.5815], ["Si", 0.6674, 0.1676, 0.5813], ["Si", 0.8335, 0.5, 0.5815], ["Si", 0.9998, 0.8333, 0.5809], ["Si", 0.0007, 0.3342, 0.5823], ["C", 0.1667, 0.5, 0.5667], ["C", 0.3333, 0.8333, 0.5667], ["C", 0.1667, 1.0, 0.5667], ["C", 0.3333, 0.3333, 0.5667], ["C", 0.5, 0.6667, 0.5667], ["C", 0.5, 0.1667, 0.5667], ["C", 0.6667, 0.5, 0.5667], ["C", 0.8333, 0.8333, 0.5667], ["C", 0.6667, 1.0, 0.5667], ["C", 0.8333, 0.3333, 0.5667], ["C", 0.0, 0.6667, 0.5667], ["C", 0.0, 0.1667, 0.5667], ["Si", 0.1667, 0.5, 0.5224], ["Si", 0.3333, 0.8333, 0.5224], ["Si", 0.1667, 1.0, 0.5224], ["Si", 0.3333, 0.3333, 0.5224], ["Si", 0.5, 0.6667, 0.5224], ["Si", 0.5, 0.1667, 0.5224], ["Si", 0.6667, 0.5, 0.5224], ["Si", 0.8333, 0.8333, 0.5224], ["Si", 0.6667, 1.0, 0.5224], ["Si", 0.8333, 0.3333, 0.5224], ["Si", 0.0, 0.6667, 0.5224], ["Si", 0.0, 0.1667, 0.5224], ["C", 0.1667, 0.6667, 0.5077], ["C", 0.3333, 0.0, 0.5077], ["C", 0.1667, 0.1667, 0.5077], ["C", 0.3333, 0.5, 0.5077], ["C", 0.5, 0.8333, 0.5077], ["C", 0.5, 0.3333, 0.5077], ["C", 0.6667, 0.6667, 0.5077], ["C", 0.8333, 0.0, 0.5077], ["C", 0.6667, 0.1667, 0.5077], ["C", 0.8333, 0.5, 0.5077], ["C", 0.0, 0.8333, 0.5077], ["C", 0.0, 0.3333, 0.5077], ["Si", 0.1667, 0.6667, 0.4636], ["Si", 0.3333, 0.0, 0.4636], ["Si", 0.1667, 0.1667, 0.4636], ["Si", 0.3333, 0.5, 0.4636], ["Si", 0.5, 0.8333, 0.4636], ["Si", 0.5, 0.3333, 0.4636], ["Si", 0.6667, 0.6667, 0.4636], ["Si", 0.8333, 0.0, 0.4636], ["Si", 0.6667, 0.1667, 0.4636], ["Si", 0.8333, 0.5, 0.4636], ["Si", 0.0, 0.8333, 0.4636], ["Si", 0.0, 0.3333, 0.4636], ["C", 1.0, 0.5, 0.4491], ["C", 0.1667, 0.8333, 0.4491], ["C", 0.0, 0.0, 0.4491], ["C", 0.1667, 0.3333, 0.4491], ["C", 0.3333, 0.6667, 0.4491], ["C", 0.3333, 0.1667, 0.4491], ["C", 0.5, 0.5, 0.4491], ["C", 0.6667, 0.8333, 0.4491], ["C", 0.5, 1.0, 0.4491], ["C", 0.6667, 0.3333, 0.4491], ["C", 0.8333, 0.6667, 0.4491], ["C", 0.8333, 0.1667, 0.4491], ["Si", 1.0, 0.5, 0.4048], ["Si", 0.1667, 0.8333, 0.4048], ["Si", 0.0, 0.0, 0.4048], ["Si", 0.1667, 0.3333, 0.4048], ["Si", 0.3333, 0.6667, 0.4048], ["Si", 0.3333, 0.1667, 0.4048], ["Si", 0.5, 0.5, 0.4048], ["Si", 0.6667, 0.8333, 0.4048], ["Si", 0.5, 1.0, 0.4048], ["Si", 0.6667, 0.3333, 0.4048], ["Si", 0.8333, 0.6667, 0.4048], ["Si", 0.8333, 0.1667, 0.4048], ["C", 0.1667, 0.6667, 0.3901], ["C", 0.3333, 0.0, 0.3901], ["C", 0.1667, 0.1667, 0.3901], ["C", 0.3333, 0.5, 0.3901], ["C", 0.5, 0.8333, 0.3901], ["C", 0.5, 0.3333, 0.3901], ["C", 0.6667, 0.6667, 0.3901], ["C", 0.8333, 0.0, 0.3901], ["C", 0.6667, 0.1667, 0.3901], ["C", 0.8333, 0.5, 0.3901], ["C", 0.0, 0.8333, 0.3901], ["C", 0.0, 0.3333, 0.3901], ["H", 0.1667, 0.6667, 0.3651], ["H", 0.3333, 0.0, 0.3651], ["H", 0.1667, 0.1667, 0.3651], ["H", 0.3333, 0.5, 0.3651], ["H", 0.5, 0.8333, 0.3651], ["H", 0.5, 0.3333, 0.3651], ["H", 0.6667, 0.6667, 0.3651], ["H", 0.8333, 0.0, 0.3651], ["H", 0.6667, 0.1667, 0.3651], ["H", 0.8333, 0.5, 0.3651], ["H", 0.0, 0.8333, 0.3651], ["H", 0.0, 0.3333, 0.3651], ["Si", 0.0036, 0.5022, 0.9988], ["Si", 0.169, 0.839, 0.9981], ["Si", 0.0009, 0.9968, 0.9997], ["Si", 0.1712, 0.3353, 0.9991], ["Si", 0.3338, 0.6669, 0.9994], ["Si", 0.3373, 0.1686, 0.0008], ["Si", 0.4994, 0.5018, 0.9993], ["Si", 0.6634, 0.8295, 0.0002], ["Si", 0.4952, 0.9963, 0.0002], ["Si", 0.6694, 0.3336, 0.9991], ["Si", 0.8337, 0.6675, 0.9991], ["Si", 0.8337, 0.1664, 0.0082], ["C", 0.1681, 0.6702, 0.0135], ["C", 0.3336, 0.0014, 0.0154], ["C", 0.1672, 0.1665, 0.0136], ["C", 0.333, 0.5008, 0.0151], ["C", 0.4999, 0.8331, 0.0146], ["C", 0.5035, 0.336, 0.0144], ["C", 0.6663, 0.6661, 0.015], ["C", 0.8333, 0.9982, 0.0141], ["C", 0.6654, 0.1647, 0.0147], ["C", 0.8354, 0.5, 0.0133], ["C", 0.0016, 0.8331, 0.0147], ["C", 0.0023, 0.3337, 0.0143], ["Si", 0.1668, 0.6679, 0.0581], ["Si", 0.3327, 0.9997, 0.059], ["Si", 0.1672, 0.1666, 0.0584], ["Si", 0.3335, 0.5003, 0.0587], ["Si", 0.4993, 0.8325, 0.0587], ["Si", 0.5009, 0.3344, 0.0585], ["Si", 0.6661, 0.666, 0.0587], ["Si", 0.8332, 0.9988, 0.0595], ["Si", 0.6657, 0.1664, 0.0596], ["Si", 0.8337, 0.5007, 0.0581], ["Si", 0.0009, 0.8331, 0.0585], ["Si", 0.0013, 0.3343, 0.0594], ["C", 0.1667, 0.5, 0.0734], ["C", 0.3333, 0.8333, 0.0734], ["C", 0.1667, 1.0, 0.0734], ["C", 0.3333, 0.3333, 0.0734], ["C", 0.5, 0.6667, 0.0734], ["C", 0.5, 0.1667, 0.0734], ["C", 0.6667, 0.5, 0.0734], ["C", 0.8333, 0.8333, 0.0734], ["C", 0.6667, 1.0, 0.0734], ["C", 0.8333, 0.3333, 0.0734], ["C", 0.0, 0.6667, 0.0734], ["C", 0.0, 0.1667, 0.0734], ["Si", 0.1667, 0.5, 0.1176], ["Si", 0.3333, 0.8333, 0.1176], ["Si", 0.1667, 1.0, 0.1176], ["Si", 0.3333, 0.3333, 0.1176], ["Si", 0.5, 0.6667, 0.1176], ["Si", 0.5, 0.1667, 0.1176], ["Si", 0.6667, 0.5, 0.1176], ["Si", 0.8333, 0.8333, 0.1176], ["Si", 0.6667, 1.0, 0.1176], ["Si", 0.8333, 0.3333, 0.1176], ["Si", 0.0, 0.6667, 0.1176], ["Si", 0.0, 0.1667, 0.1176], ["C", 0.1667, 0.6667, 0.1323], ["C", 0.3333, 0.0, 0.1323], ["C", 0.1667, 0.1667, 0.1323], ["C", 0.3333, 0.5, 0.1323], ["C", 0.5, 0.8333, 0.1323], ["C", 0.5, 0.3333, 0.1323], ["C", 0.6667, 0.6667, 0.1323], ["C", 0.8333, 0.0, 0.1323], ["C", 0.6667, 0.1667, 0.1323], ["C", 0.8333, 0.5, 0.1323], ["C", 0.0, 0.8333, 0.1323], ["C", 0.0, 0.3333, 0.1323], ["Si", 0.1667, 0.6667, 0.1764], ["Si", 0.3333, 0.0, 0.1764], ["Si", 0.1667, 0.1667, 0.1764], ["Si", 0.3333, 0.5, 0.1764], ["Si", 0.5, 0.8333, 0.1764], ["Si", 0.5, 0.3333, 0.1764], ["Si", 0.6667, 0.6667, 0.1764], ["Si", 0.8333, 0.0, 0.1764], ["Si", 0.6667, 0.1667, 0.1764], ["Si", 0.8333, 0.5, 0.1764], ["Si", 0.0, 0.8333, 0.1764], ["Si", 0.0, 0.3333, 0.1764], ["C", 1.0, 0.5, 0.191], ["C", 0.1667, 0.8333, 0.191], ["C", 0.0, 0.0, 0.191], ["C", 0.1667, 0.3333, 0.191], ["C", 0.3333, 0.6667, 0.191], ["C", 0.3333, 0.1667, 0.191], ["C", 0.5, 0.5, 0.191], ["C", 0.6667, 0.8333, 0.191], ["C", 0.5, 1.0, 0.191], ["C", 0.6667, 0.3333, 0.191], ["C", 0.8333, 0.6667, 0.191], ["C", 0.8333, 0.1667, 0.191], ["Si", 1.0, 0.5, 0.2352], ["Si", 0.1667, 0.8333, 0.2352], ["Si", 0.0, 0.0, 0.2352], ["Si", 0.1667, 0.3333, 0.2352], ["Si", 0.3333, 0.6667, 0.2352], ["Si", 0.3333, 0.1667, 0.2352], ["Si", 0.5, 0.5, 0.2352], ["Si", 0.6667, 0.8333, 0.2352], ["Si", 0.5, 1.0, 0.2352], ["Si", 0.6667, 0.3333, 0.2352], ["Si", 0.8333, 0.6667, 0.2352], ["Si", 0.8333, 0.1667, 0.2352], ["C", 0.1667, 0.6667, 0.25], ["C", 0.3333, 0.0, 0.25], ["C", 0.1667, 0.1667, 0.25], ["C", 0.3333, 0.5, 0.25], ["C", 0.5, 0.8333, 0.25], ["C", 0.5, 0.3333, 0.25], ["C", 0.6667, 0.6667, 0.25], ["C", 0.8333, 0.0, 0.25], ["C", 0.6667, 0.1667, 0.25], ["C", 0.8333, 0.5, 0.25], ["C", 0.0, 0.8333, 0.25], ["C", 0.0, 0.3333, 0.25], ["H", 0.1667, 0.6667, 0.2749], ["H", 0.3333, 0.0, 0.2749], ["H", 0.1667, 0.1667, 0.2749], ["H", 0.3333, 0.5, 0.2749], ["H", 0.5, 0.8333, 0.2749], ["H", 0.5, 0.3333, 0.2749], ["H", 0.6667, 0.6667, 0.2749], ["H", 0.8333, 0.0, 0.2749], ["H", 0.6667, 0.1667, 0.2749], ["H", 0.8333, 0.5, 0.2749], ["H", 0.0, 0.8333, 0.2749], ["H", 0.0, 0.3333, 0.2749], ["Ti", 0.7985, 0.4504, 0.7724], ["O", 0.6737, 0.8228, 0.6774], ["Ti", 0.1152, 0.9777, 0.926], ["O", 0.6763, 0.7167, 0.9102], ["O", 0.6795, 0.6785, 0.7252], ["Ti", 0.1468, 0.4882, 0.9317], ["O", 0.3417, 0.4958, 0.7323], ["O", 0.4864, 0.5037, 0.9614], ["O", 0.3117, 0.7428, 0.7892], ["Ti", 0.1618, 0.0099, 0.7047], ["O", 0.6518, 0.336, 0.6786], ["O", 0.3403, 0.5018, 0.9136], ["O", 0.7104, 0.0185, 0.7859], ["O", 0.3654, 0.6713, 0.6793], ["O", 0.6715, 0.6461, 0.8492], ["O", 0.178, 0.4726, 0.7925], ["Ti", 0.5901, 0.5537, 0.8155], ["Ti", 0.2085, 0.3152, 0.809], ["Ti", 0.3823, 0.6098, 0.7716], ["O", 0.5738, 0.9331, 0.8406], ["O", 0.468, 0.8069, 0.9118], ["O", 0.1474, 0.9011, 0.7798], ["O", 0.3972, 0.465, 0.7934], ["Ti", 0.5057, 0.1917, 0.9363], ["Ti", 0.2716, 0.8711, 0.7605], ["O", 0.5039, 0.761, 0.7412], ["O", 0.4874, 0.3268, 0.9145], ["O", 0.222, 0.775, 0.8407], ["Ti", 0.337, 0.3385, 0.9306], ["O", 0.8346, 0.6708, 0.6781], ["O", 0.1607, 0.1445, 0.7337], ["Ti", 0.4111, 0.9158, 0.8256], ["Al", 0.1977, 0.3268, 0.7184], ["O", 0.8265, 0.1802, 0.6797], ["Al", 0.8079, 0.7695, 0.8749], ["O", 0.1508, 0.8378, 0.6781], ["Al", 0.813, 0.8106, 0.9409], ["O", 0.4128, 0.071, 0.8423], ["O", 0.5724, 0.716, 0.7937], ["Al", 0.6395, 0.1341, 0.7722], ["O", 0.0347, 0.3586, 0.9049], ["Ti", 0.5035, 0.6766, 0.9292], ["O", 0.8101, 0.9831, 0.7277], ["Ti", 0.0991, 0.7074, 0.8761], ["Ti", 0.6594, 0.4871, 0.7082], ["O", 0.8765, 0.8902, 0.7782], ["O", 0.1826, 0.8635, 0.9599], ["O", 0.0189, 0.4891, 0.9617], ["Ti", 0.7747, 0.0256, 0.8325], ["O", 0.4492, 0.0448, 0.9095], ["O", 0.5176, 0.5181, 0.6801], ["Ti", 0.5006, 0.1465, 0.7064], ["O", 0.9691, 0.5581, 0.7926], ["O", 0.6688, 0.8244, 0.962], ["Al", 0.0243, 0.3397, 0.8642], ["Ti", 0.3415, 0.8632, 0.9274], ["O", 0.8318, 0.6789, 0.9618], ["O", 0.1711, 0.3272, 0.848], ["O", 0.1544, 0.7084, 0.7348], ["O", 0.3404, 0.6728, 0.9612], ["O", 0.6362, 0.2763, 0.7937], ["O", 0.9332, 0.6976, 0.8715], ["Ti", 0.4475, 0.2059, 0.8128], ["O", 0.8124, 0.2834, 0.7563], ["O", 0.4966, 0.365, 0.8334], ["O", 0.8376, 0.928, 0.8531], ["O", 0.1922, 0.3294, 0.6782], ["O", 0.3202, 0.0098, 0.7272], ["O", 0.0584, 0.5153, 0.8519], ["O", 0.9369, 0.8854, 0.9085], ["O", 0.8363, 0.5352, 0.73], ["O", 0.5432, 0.3333, 0.7295], ["O", 0.3217, 0.148, 0.6781], ["O", 0.2639, 0.1697, 0.7972], ["O", 0.1815, 0.3458, 0.9611], ["Ti", 0.0719, 0.0363, 0.7743], ["O", 0.4981, 0.0254, 0.6761], ["Ti", 0.016, 0.6692, 0.7073], ["O", 0.9993, 0.9941, 0.6772], ["O", 0.1814, 0.6583, 0.9112], ["O", 0.6042, 0.0979, 0.7309], ["Al", 0.4783, 0.647, 0.7063], ["Ti", 0.6973, 0.8575, 0.7659], ["O", 0.1931, 0.1626, 0.9143], ["O", 0.347, 0.1768, 0.9622], ["O", 0.6648, 0.3071, 0.9617], ["Ti", 0.1289, 0.5953, 0.8125], ["O", 0.4814, 0.9985, 0.9626], ["O", 0.7141, 0.5486, 0.7872], ["O", 0.0265, 0.2923, 0.7286], ["O", 0.0079, 0.5328, 0.6794], ["O", 0.0007, 0.8511, 0.723], ["Ti", 0.8441, 0.1809, 0.7227], ["O", 0.0305, 0.161, 0.7938], ["Ti", 0.8229, 0.8391, 0.7048], ["O", 0.8626, 0.2025, 0.8481], ["O", 0.1887, 0.8851, 0.9007], ["O", 0.447, 0.0156, 0.7853], ["O", 0.9822, 0.9765, 0.9619]]}, "structure_after_r2scan": {"lattice_angstrom": [[9.228, 5.328, 0.0], [-9.228, 5.328, 0.0], [0.0, 0.0, 42.816]], "sites_fractional": [["Si", 0.0022, 0.5044, 0.6412], ["Si", 0.165, 0.8332, 0.6395], ["Si", 0.9989, 0.0004, 0.6385], ["Si", 0.1706, 0.3336, 0.6413], ["Si", 0.3404, 0.668, 0.6424], ["Si", 0.3304, 0.1641, 0.6394], ["Si", 0.5003, 0.5017, 0.6408], ["Si", 0.6684, 0.8347, 0.6388], ["Si", 0.4996, 0.0027, 0.6386], ["Si", 0.6648, 0.3333, 0.6398], ["Si", 0.8328, 0.6673, 0.6393], ["Si", 0.8324, 0.1695, 0.6414], ["C", 0.171, 0.6684, 0.6268], ["C", 0.3311, 0.9989, 0.6246], ["C", 0.1661, 0.1664, 0.625], ["C", 0.3348, 0.5007, 0.6258], ["C", 0.5017, 0.8358, 0.6257], ["C", 0.498, 0.3334, 0.6261], ["C", 0.6664, 0.6663, 0.6249], ["C", 0.8338, 0.0036, 0.6255], ["C", 0.6677, 0.1693, 0.6252], ["C", 0.8331, 0.5, 0.6259], ["C", 0.9987, 0.833, 0.6246], ["C", 0.0019, 0.3358, 0.6275], ["Si", 0.168, 0.6668, 0.582], ["Si", 0.3324, 0.9994, 0.581], ["Si", 0.1667, 0.1667, 0.5812], ["Si", 0.3336, 0.5001, 0.5818], ["Si", 0.4999, 0.8334, 0.5815], ["Si", 0.4992, 0.3334, 0.5815], ["Si", 0.6663, 0.6661, 0.5811], ["Si", 0.8334, 0.001, 0.5813], ["Si", 0.6673, 0.1674, 0.5813], ["Si", 0.8332, 0.4997, 0.5815], ["Si", 0.9996, 0.833, 0.5809], ["Si", 0.0004, 0.3339, 0.5823], ["C", 0.1667, 0.5, 0.5667], ["C", 0.3333, 0.8333, 0.5667], ["C", 0.1667, 1.0, 0.5667], ["C", 0.3333, 0.3333, 0.5667], ["C", 0.5, 0.6667, 0.5667], ["C", 0.5, 0.1667, 0.5667], ["C", 0.6667, 0.5, 0.5667], ["C", 0.8333, 0.8333, 0.5667], ["C", 0.6667, 1.0, 0.5667], ["C", 0.8333, 0.3333, 0.5667], ["C", 0.0, 0.6667, 0.5667], ["C", 0.0, 0.1667, 0.5667], ["Si", 0.1667, 0.5, 0.5224], ["Si", 0.3333, 0.8333, 0.5224], ["Si", 0.1667, 1.0, 0.5224], ["Si", 0.3333, 0.3333, 0.5224], ["Si", 0.5, 0.6667, 0.5224], ["Si", 0.5, 0.1667, 0.5224], ["Si", 0.6667, 0.5, 0.5224], ["Si", 0.8333, 0.8333, 0.5224], ["Si", 0.6667, 1.0, 0.5224], ["Si", 0.8333, 0.3333, 0.5224], ["Si", 0.0, 0.6667, 0.5224], ["Si", 0.0, 0.1667, 0.5224], ["C", 0.1667, 0.6667, 0.5077], ["C", 0.3333, 0.0, 0.5077], ["C", 0.1667, 0.1667, 0.5077], ["C", 0.3333, 0.5, 0.5077], ["C", 0.5, 0.8333, 0.5077], ["C", 0.5, 0.3333, 0.5077], ["C", 0.6667, 0.6667, 0.5077], ["C", 0.8333, 0.0, 0.5077], ["C", 0.6667, 0.1667, 0.5077], ["C", 0.8333, 0.5, 0.5077], ["C", 0.0, 0.8333, 0.5077], ["C", 0.0, 0.3333, 0.5077], ["Si", 0.1667, 0.6667, 0.4636], ["Si", 0.3333, 0.0, 0.4636], ["Si", 0.1667, 0.1667, 0.4636], ["Si", 0.3333, 0.5, 0.4636], ["Si", 0.5, 0.8333, 0.4636], ["Si", 0.5, 0.3333, 0.4636], ["Si", 0.6667, 0.6667, 0.4636], ["Si", 0.8333, 0.0, 0.4636], ["Si", 0.6667, 0.1667, 0.4636], ["Si", 0.8333, 0.5, 0.4636], ["Si", 0.0, 0.8333, 0.4636], ["Si", 0.0, 0.3333, 0.4636], ["C", 1.0, 0.5, 0.4491], ["C", 0.1667, 0.8333, 0.4491], ["C", 0.0, 0.0, 0.4491], ["C", 0.1667, 0.3333, 0.4491], ["C", 0.3333, 0.6667, 0.4491], ["C", 0.3333, 0.1667, 0.4491], ["C", 0.5, 0.5, 0.4491], ["C", 0.6667, 0.8333, 0.4491], ["C", 0.5, 1.0, 0.4491], ["C", 0.6667, 0.3333, 0.4491], ["C", 0.8333, 0.6667, 0.4491], ["C", 0.8333, 0.1667, 0.4491], ["Si", 1.0, 0.5, 0.4048], ["Si", 0.1667, 0.8333, 0.4048], ["Si", 0.0, 0.0, 0.4048], ["Si", 0.1667, 0.3333, 0.4048], ["Si", 0.3333, 0.6667, 0.4048], ["Si", 0.3333, 0.1667, 0.4048], ["Si", 0.5, 0.5, 0.4048], ["Si", 0.6667, 0.8333, 0.4048], ["Si", 0.5, 1.0, 0.4048], ["Si", 0.6667, 0.3333, 0.4048], ["Si", 0.8333, 0.6667, 0.4048], ["Si", 0.8333, 0.1667, 0.4048], ["C", 0.1667, 0.6667, 0.3901], ["C", 0.3333, 0.0, 0.3901], ["C", 0.1667, 0.1667, 0.3901], ["C", 0.3333, 0.5, 0.3901], ["C", 0.5, 0.8333, 0.3901], ["C", 0.5, 0.3333, 0.3901], ["C", 0.6667, 0.6667, 0.3901], ["C", 0.8333, 0.0, 0.3901], ["C", 0.6667, 0.1667, 0.3901], ["C", 0.8333, 0.5, 0.3901], ["C", 0.0, 0.8333, 0.3901], ["C", 0.0, 0.3333, 0.3901], ["H", 0.1667, 0.6667, 0.3651], ["H", 0.3333, 0.0, 0.3651], ["H", 0.1667, 0.1667, 0.3651], ["H", 0.3333, 0.5, 0.3651], ["H", 0.5, 0.8333, 0.3651], ["H", 0.5, 0.3333, 0.3651], ["H", 0.6667, 0.6667, 0.3651], ["H", 0.8333, 0.0, 0.3651], ["H", 0.6667, 0.1667, 0.3651], ["H", 0.8333, 0.5, 0.3651], ["H", 0.0, 0.8333, 0.3651], ["H", 0.0, 0.3333, 0.3651], ["Si", 0.0017, 0.5002, 0.9987], ["Si", 0.1674, 0.8373, 0.9982], ["Si", 0.9991, 0.995, 0.9995], ["Si", 0.1695, 0.3335, 0.9992], ["Si", 0.3319, 0.6654, 0.9995], ["Si", 0.3362, 0.1674, 0.0009], ["Si", 0.4981, 0.5005, 0.9993], ["Si", 0.6622, 0.8284, 0.0002], ["Si", 0.4947, 0.9954, 0.0], ["Si", 0.6678, 0.332, 0.9991], ["Si", 0.8323, 0.6659, 0.999], ["Si", 0.8328, 0.1656, 0.0078], ["C", 0.1665, 0.6686, 0.0135], ["C", 0.3327, 0.0003, 0.0153], ["C", 0.1659, 0.1648, 0.0135], ["C", 0.3318, 0.4995, 0.015], ["C", 0.4987, 0.8319, 0.0145], ["C", 0.5023, 0.335, 0.0143], ["C", 0.6654, 0.665, 0.0149], ["C", 0.8322, 0.9974, 0.0141], ["C", 0.6646, 0.1636, 0.0147], ["C", 0.8341, 0.4988, 0.0132], ["C", 0.0001, 0.8316, 0.0147], ["C", 0.0013, 0.3325, 0.0144], ["Si", 0.1664, 0.6676, 0.058], ["Si", 0.3325, 0.9994, 0.0588], ["Si", 0.1669, 0.1661, 0.0583], ["Si", 0.3333, 0.5, 0.0586], ["Si", 0.4991, 0.8323, 0.0586], ["Si", 0.5008, 0.3344, 0.0584], ["Si", 0.6657, 0.6656, 0.0585], ["Si", 0.833, 0.9988, 0.0594], ["Si", 0.6656, 0.166, 0.0595], ["Si", 0.8335, 0.5004, 0.0579], ["Si", 0.0008, 0.8329, 0.0584], ["Si", 0.001, 0.3339, 0.0593], ["C", 0.1667, 0.5, 0.0734], ["C", 0.3333, 0.8333, 0.0734], ["C", 0.1667, 1.0, 0.0734], ["C", 0.3333, 0.3333, 0.0734], ["C", 0.5, 0.6667, 0.0734], ["C", 0.5, 0.1667, 0.0734], ["C", 0.6667, 0.5, 0.0734], ["C", 0.8333, 0.8333, 0.0734], ["C", 0.6667, 1.0, 0.0734], ["C", 0.8333, 0.3333, 0.0734], ["C", 0.0, 0.6667, 0.0734], ["C", 0.0, 0.1667, 0.0734], ["Si", 0.1667, 0.5, 0.1176], ["Si", 0.3333, 0.8333, 0.1176], ["Si", 0.1667, 1.0, 0.1176], ["Si", 0.3333, 0.3333, 0.1176], ["Si", 0.5, 0.6667, 0.1176], ["Si", 0.5, 0.1667, 0.1176], ["Si", 0.6667, 0.5, 0.1176], ["Si", 0.8333, 0.8333, 0.1176], ["Si", 0.6667, 1.0, 0.1176], ["Si", 0.8333, 0.3333, 0.1176], ["Si", 0.0, 0.6667, 0.1176], ["Si", 0.0, 0.1667, 0.1176], ["C", 0.1667, 0.6667, 0.1323], ["C", 0.3333, 0.0, 0.1323], ["C", 0.1667, 0.1667, 0.1323], ["C", 0.3333, 0.5, 0.1323], ["C", 0.5, 0.8333, 0.1323], ["C", 0.5, 0.3333, 0.1323], ["C", 0.6667, 0.6667, 0.1323], ["C", 0.8333, 0.0, 0.1323], ["C", 0.6667, 0.1667, 0.1323], ["C", 0.8333, 0.5, 0.1323], ["C", 0.0, 0.8333, 0.1323], ["C", 0.0, 0.3333, 0.1323], ["Si", 0.1667, 0.6667, 0.1764], ["Si", 0.3333, 0.0, 0.1764], ["Si", 0.1667, 0.1667, 0.1764], ["Si", 0.3333, 0.5, 0.1764], ["Si", 0.5, 0.8333, 0.1764], ["Si", 0.5, 0.3333, 0.1764], ["Si", 0.6667, 0.6667, 0.1764], ["Si", 0.8333, 0.0, 0.1764], ["Si", 0.6667, 0.1667, 0.1764], ["Si", 0.8333, 0.5, 0.1764], ["Si", 0.0, 0.8333, 0.1764], ["Si", 0.0, 0.3333, 0.1764], ["C", 1.0, 0.5, 0.191], ["C", 0.1667, 0.8333, 0.191], ["C", 0.0, 0.0, 0.191], ["C", 0.1667, 0.3333, 0.191], ["C", 0.3333, 0.6667, 0.191], ["C", 0.3333, 0.1667, 0.191], ["C", 0.5, 0.5, 0.191], ["C", 0.6667, 0.8333, 0.191], ["C", 0.5, 1.0, 0.191], ["C", 0.6667, 0.3333, 0.191], ["C", 0.8333, 0.6667, 0.191], ["C", 0.8333, 0.1667, 0.191], ["Si", 1.0, 0.5, 0.2352], ["Si", 0.1667, 0.8333, 0.2352], ["Si", 0.0, 0.0, 0.2352], ["Si", 0.1667, 0.3333, 0.2352], ["Si", 0.3333, 0.6667, 0.2352], ["Si", 0.3333, 0.1667, 0.2352], ["Si", 0.5, 0.5, 0.2352], ["Si", 0.6667, 0.8333, 0.2352], ["Si", 0.5, 1.0, 0.2352], ["Si", 0.6667, 0.3333, 0.2352], ["Si", 0.8333, 0.6667, 0.2352], ["Si", 0.8333, 0.1667, 0.2352], ["C", 0.1667, 0.6667, 0.25], ["C", 0.3333, 0.0, 0.25], ["C", 0.1667, 0.1667, 0.25], ["C", 0.3333, 0.5, 0.25], ["C", 0.5, 0.8333, 0.25], ["C", 0.5, 0.3333, 0.25], ["C", 0.6667, 0.6667, 0.25], ["C", 0.8333, 0.0, 0.25], ["C", 0.6667, 0.1667, 0.25], ["C", 0.8333, 0.5, 0.25], ["C", 0.0, 0.8333, 0.25], ["C", 0.0, 0.3333, 0.25], ["H", 0.1667, 0.6667, 0.2749], ["H", 0.3333, 0.0, 0.2749], ["H", 0.1667, 0.1667, 0.2749], ["H", 0.3333, 0.5, 0.2749], ["H", 0.5, 0.8333, 0.2749], ["H", 0.5, 0.3333, 0.2749], ["H", 0.6667, 0.6667, 0.2749], ["H", 0.8333, 0.0, 0.2749], ["H", 0.6667, 0.1667, 0.2749], ["H", 0.8333, 0.5, 0.2749], ["H", 0.0, 0.8333, 0.2749], ["H", 0.0, 0.3333, 0.2749], ["Ti", 0.7869, 0.44, 0.7713], ["O", 0.68, 0.8278, 0.6768], ["Ti", 0.1075, 0.967, 0.9256], ["O", 0.6686, 0.7067, 0.9107], ["O", 0.6676, 0.6702, 0.7243], ["Ti", 0.1406, 0.4795, 0.9318], ["O", 0.3333, 0.4877, 0.7326], ["O", 0.4837, 0.5018, 0.9613], ["O", 0.2992, 0.7312, 0.7896], ["Ti", 0.1576, 0.0036, 0.7035], ["O", 0.6488, 0.3319, 0.6786], ["O", 0.3345, 0.495, 0.9139], ["O", 0.7021, 0.0104, 0.7888], ["O", 0.3675, 0.6691, 0.6795], ["O", 0.6599, 0.632, 0.8497], ["O", 0.1682, 0.4634, 0.7927], ["Ti", 0.5785, 0.5424, 0.8155], ["Ti", 0.1957, 0.3037, 0.8081], ["Ti", 0.3742, 0.6019, 0.7722], ["O", 0.5466, 0.9139, 0.8431], ["O", 0.4639, 0.8017, 0.9124], ["O", 0.142, 0.8929, 0.7791], ["O", 0.3867, 0.454, 0.7931], ["Ti", 0.5025, 0.1851, 0.9365], ["Ti", 0.2648, 0.862, 0.7596], ["O", 0.4961, 0.7525, 0.7423], ["O", 0.4828, 0.3202, 0.9146], ["O", 0.2015, 0.7624, 0.8403], ["Ti", 0.3312, 0.3291, 0.9306], ["O", 0.833, 0.6684, 0.6783], ["O", 0.1552, 0.1397, 0.733], ["Ti", 0.3907, 0.9026, 0.8255], ["Al", 0.1878, 0.3198, 0.7182], ["O", 0.8213, 0.1711, 0.6796], ["Al", 0.795, 0.7566, 0.8753], ["O", 0.1471, 0.8349, 0.6781], ["Al", 0.8077, 0.8063, 0.9412], ["O", 0.3917, 0.058, 0.8417], ["O", 0.5632, 0.7067, 0.7945], ["Al", 0.6316, 0.1242, 0.773], ["O", 0.0271, 0.349, 0.905], ["Ti", 0.4967, 0.6681, 0.9299], ["O", 0.8026, 0.9772, 0.7289], ["Ti", 0.0849, 0.6929, 0.8763], ["Ti", 0.6533, 0.4807, 0.7077], ["O", 0.8696, 0.8819, 0.7783], ["O", 0.1799, 0.86, 0.9598], ["O", 0.0148, 0.4848, 0.9616], ["Ti", 0.7458, 0.0092, 0.8355], ["O", 0.4333, 0.0353, 0.9096], ["O", 0.5135, 0.5122, 0.68], ["Ti", 0.4962, 0.1404, 0.7063], ["O", 0.9575, 0.5471, 0.7918], ["O", 0.6658, 0.8221, 0.9619], ["Al", 0.0086, 0.326, 0.8643], ["Ti", 0.3345, 0.8536, 0.9277], ["O", 0.829, 0.676, 0.9618], ["O", 0.1489, 0.3065, 0.8471], ["O", 0.1483, 0.7013, 0.734], ["O", 0.3355, 0.669, 0.9612], ["O", 0.6228, 0.2655, 0.7934], ["O", 0.9184, 0.6827, 0.8724], ["Ti", 0.4358, 0.1964, 0.8125], ["O", 0.8043, 0.2753, 0.7573], ["O", 0.4807, 0.3525, 0.8336], ["O", 0.8172, 0.9121, 0.8534], ["O", 0.1875, 0.3261, 0.6782], ["O", 0.3159, 0.005, 0.7271], ["O", 0.045, 0.5022, 0.852], ["O", 0.9284, 0.8789, 0.9083], ["O", 0.8303, 0.5301, 0.73], ["O", 0.5397, 0.3278, 0.7298], ["O", 0.3196, 0.1449, 0.6781], ["O", 0.253, 0.1598, 0.7964], ["O", 0.1774, 0.3409, 0.9611], ["Ti", 0.0674, 0.0299, 0.7724], ["O", 0.4958, 0.0217, 0.6761], ["Ti", 0.0093, 0.6644, 0.7066], ["O", 0.9963, 0.9909, 0.6771], ["O", 0.1779, 0.65, 0.911], ["O", 0.5983, 0.0903, 0.7315], ["Al", 0.4716, 0.637, 0.7073], ["Ti", 0.6927, 0.8514, 0.7675], ["O", 0.1885, 0.1543, 0.9144], ["O", 0.3465, 0.1759, 0.9622], ["O", 0.6612, 0.3045, 0.9617], ["Ti", 0.1151, 0.5829, 0.8124], ["O", 0.481, 0.9966, 0.9623], ["O", 0.7008, 0.5366, 0.7872], ["O", 0.0174, 0.2875, 0.7284], ["O", 0.0036, 0.5293, 0.6792], ["O", 0.995, 0.8476, 0.7233], ["Ti", 0.8353, 0.173, 0.7225], ["O", 0.0269, 0.1604, 0.7893], ["Ti", 0.8174, 0.8349, 0.7047], ["O", 0.841, 0.1886, 0.8502], ["O", 0.1743, 0.871, 0.9003], ["O", 0.4396, 0.0027, 0.7855], ["O", 0.9781, 0.9721, 0.9617]]}, "definitions": "The barrier for holes is the channel's valence edge less the insulator's, and that for electrons is the insulator's conduction edge less the channel's. By our own rule, the glass's valence edge passes over one filled level for every 20 anions, which in oxides usually puts it 0.2 to 0.7 eV under the highest, and with nitrogen can put it further. Its conduction edge passes over up to as many empty levels that are spread over fewer than ten atoms.", "run_times": ["r²SCAN and HSE06 on the channel's crystal (8 atoms): 8 s on 16 vCPUs (Intel Xeon).", "melt, quench and vibrations of the glass with PET-MAD, 6 runs (116 atoms): 2,775 to 2,867 s each on 4 vCPUs (AMD EPYC).", "r²SCAN relaxation of the glass in the DFT code, 6 runs (116 atoms): 217 to 786 s each on 16 vCPUs (AMD EPYC, Intel Xeon).", "levels of the glass in the DFT code, once with HSE06 and twice with dielectric-dependent PBE0, 6 runs (116 atoms): 371 to 501 s each on 16 vCPUs (AMD EPYC, Intel Xeon).", "melt and quench of the insulator on the channel with PET-MAD, 10 runs (267 atoms): 1,527 to 2,551 s each on 16 vCPUs (AMD EPYC).", "r²SCAN relaxation of the stack in the DFT code, 10 runs (363 atoms): 159 to 641 s each on 16 vCPUs (AMD EPYC, Intel Xeon)."]}